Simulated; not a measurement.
{"material": "amorphous Hf₄₀La₃₆Zr₂₄ oxynitride with 25% N", "nominal_atomic_percent": {"Hf": 15.28, "La": 13.75, "N": 15.45, "O": 46.35, "Zr": 9.17}, "how_its_cells_were_made": "The learned potential PET-MAD-S 1.6 cooled 6 melts of about 100 atoms (starting temperature 4400 to 4500 K) at 98 to 290 K/ps, with its pressure corrected to DFT's, to 45% of their starting temperature, and then to 300 K in a few ps. VASP, in r²SCAN+rVV10 without spin, then relaxed each glass's atoms and volume at 0 K. Springs kept the hot anions from pairing. So fast a quench leaves more disorder than a real glass has, and the composition may really crystallise or unmix.", "cell": "Number 1 of 6. One cell's values scatter about the glass's.", "atoms_in_the_cell": {"Hf": 15, "La": 13, "N": 15, "O": 45, "Zr": 9}, "structure": {"method": "A learned potential's quench, last relaxed in r²SCAN+rVV10 by our DFT code.", "cubic_cell_side_angstrom": 11.23, "positions_angstrom": {"Hf": [[9.44, 7.88, 1.45], [6.25, 8.57, 5.71], [2.72, 10.3, 3.89], [7.06, 10.1, 0.59], [7.44, 2.22, 9.21], [9.06, 10.57, 9.59], [5.74, 2.56, 6.41], [2.54, 2.04, 5.84], [9.47, 1.94, 0.44], [9.21, 7.69, 8.07], [6.24, 1.9, 0.97], [1.38, 7.52, 2.72], [0.17, 10.54, 0.8], [3.22, 7.66, 5.9], [8.0, 11.1, 6.44]], "La": [[1.23, 8.5, 9.36], [5.47, 8.25, 9.4], [1.35, 2.32, 2.19], [5.09, 7.72, 2.16], [9.05, 10.62, 3.35], [2.09, 5.02, 7.87], [3.8, 2.5, 9.7], [9.51, 2.93, 5.65], [7.17, 5.32, 0.09], [3.96, 4.69, 3.58], [0.46, 1.38, 8.51], [6.48, 5.63, 7.1], [10.8, 4.99, 10.29]], "N": [[7.7, 0.87, 10.87], [2.41, 3.14, 4.14], [10.86, 3.23, 3.75], [0.21, 8.53, 1.43], [10.59, 0.53, 10.45], [0.01, 6.04, 3.4], [7.29, 1.7, 5.31], [7.83, 7.3, 6.18], [9.36, 5.95, 0.8], [9.84, 11.19, 5.5], [7.08, 10.16, 4.72], [4.48, 1.09, 0.28], [8.07, 3.21, 1.69], [4.35, 10.91, 2.95], [8.58, 4.93, 4.14]], "O": [[3.77, 9.68, 5.76], [1.87, 10.32, 10.93], [2.57, 5.85, 5.23], [6.16, 9.96, 7.24], [5.02, 6.62, 11.19], [7.28, 9.58, 9.93], [3.88, 4.84, 9.37], [2.9, 6.29, 2.02], [0.87, 2.98, 6.54], [10.07, 8.78, 9.7], [7.33, 8.21, 1.37], [10.7, 6.47, 8.56], [3.06, 3.73, 0.83], [1.34, 3.32, 9.39], [9.03, 3.25, 10.0], [1.67, 6.29, 10.36], [2.95, 8.85, 2.39], [8.72, 0.99, 8.15], [5.77, 4.23, 5.17], [10.47, 8.06, 6.28], [3.79, 3.37, 6.89], [9.29, 8.17, 3.43], [2.23, 7.38, 7.55], [1.7, 11.18, 2.19], [7.05, 0.25, 2.17], [5.64, 1.38, 8.18], [2.76, 1.03, 7.85], [5.56, 2.41, 2.88], [8.84, 9.7, 7.71], [10.55, 5.15, 6.01], [4.93, 7.5, 4.52], [6.15, 3.21, 10.56], [9.18, 9.9, 0.78], [3.75, 9.64, 8.81], [10.87, 3.41, 0.91], [4.5, 1.07, 5.59], [1.55, 8.61, 4.61], [7.22, 3.48, 7.57], [10.41, 0.81, 1.91], [4.95, 7.41, 7.1], [1.62, 0.22, 5.21], [5.11, 9.43, 0.42], [6.02, 5.3, 2.31], [7.6, 6.67, 9.0], [0.59, 10.28, 7.82]], "Zr": [[0.8, 4.61, 4.74], [5.86, 0.52, 3.93], [7.01, 3.9, 3.38], [9.52, 6.71, 4.92], [3.55, 10.68, 0.94], [9.88, 4.56, 2.46], [4.28, 10.89, 7.43], [0.12, 9.88, 6.0], [3.27, 5.5, 0.01]]}}, "density": {"method": "The volume that VASP's r²SCAN+rVV10 gave after the learned potential's quench.", "known_error": "It was 4% from the measured density (root mean square) in 45 oxide glasses and dense films.", "g_per_cm3": 7.31}, "thermal_conductivity": {"method": "Calculated by the harmonic theory of Allen and Feldman, in r²SCAN+rVV10 without spin, by our plane-wave PAW DFT code. That relaxed the cell's atoms again at its volume, to 0.003 eV/Å, and found its force constants by perturbation theory, at 500 eV and Γ. They were interpolated to 4×4×4 wavevectors, with the long-ranged forces of the Born charges. A mode's diffusivity sums its couplings to the others by the heat flux, and we gave that sum's delta function a Gaussian's standard deviation of 1 meV, which is four spacings of the lower half of the modes. The modes have Bose–Einstein statistics, and the structure is frozen at every temperature. Anharmonicity, the long free paths of sound waves, any electrons' heat and a film's interfaces are left out.", "known_error": "It usually reads low, and it failed its check on films. For about 55 bulk oxide glasses at room temperature, it gave a median 0.8 of the measured value, and 0.65 to 1.1 for eight in ten. About a quarter of those were measured as diffusivities, which we multiplied by our own heat capacities. For 19 oxide and nitride films the median was 0.8 too, but that range was 0.5 to 1.6, and it predicted the changes between one laboratory's films no better than assuming none. In–Zn and In–Ga–Zn oxides read 0.45 to 0.75, and no oxide of Hf or Zr could be checked. Other temperatures are nearly unchecked, and the cold values can be much lower still, as Si₃N₄'s was at 100 K.", "at_300_k_w_per_m_k": 0.745, "along_x_y_and_z_at_300_k_w_per_m_k": [0.739, 0.759, 0.736], "by_temperature_w_per_m_k": {"100 K": 0.396, "150 K": 0.533, "200 K": 0.631, "250 K": 0.698, "300 K": 0.745, "400 K": 0.801, "500 K": 0.832, "600 K": 0.849}}, "dielectric_response": {"method": "Perturbation theory in r²SCAN+rVV10 by our DFT code, on a shifted 2×2×2 mesh, with the ions' part from the harmonic modes at Γ. One soft mode can dominate that part in a cell.", "known_error": "These weren't themselves checked against measurements. In 356 oxide cells both constants were a median 2% above those of a method in VASP, whose static constant erred by about 25% against measured oxides. That one was 1.6 to 1.8 times too high for five of nine films with much La or Zr, and only 0.4 to 0.6 of the four highest measured constants, those of Nb₂O₅, SrTa₂O₆, LaLuO₃ and a bismuth borate.", "electronic_dielectric_constant": 5.05, "static_dielectric_constant": 30.1, "mean_born_charges_e": {"Hf": 4.8, "La": 4.28, "N": -3.32, "O": -2.68, "Zr": 4.73}}, "notes_on_the_results": {"remarks": ["1 of the 6 melts showed Bragg peaks at first, and ended amorphous only when cooled again, faster."]}, "run_times": ["r²SCAN+rVV10 relaxation, perturbation theory with a field and Allen–Feldman sums in our DFT code (97 atoms): 783 s on 16 vCPUs (AMD EPYC)."]}